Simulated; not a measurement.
{"formula": "Li2Pd3B", "space_group": "P4_332", "property": "relaxed structure and ground state", "method": {"name": "SCAN", "program": "VASP 6.6.1", "in_general": "The crystal is relaxed with density functional theory in VASP, a plane-wave PAW code, using SCAN, a meta-GGA functional, with spin. DFT starts from a learned potential's guess (PET-MAD or PET-OMat) where that lies near the starting structure, and from the starting structure too where the guess goes far. A few collinear magnetic orders are tried wherever a moment survives, and the relaxation keeps the starting symmetry unless such an order lowers it. All this is at 0 K, for perfectly ordered crystals, without zero-point energy, spin–orbit coupling, a Hubbard U or long-range dispersion forces. VASP gives the energies, forces and stresses, and our own optimiser moves the atoms and the cell, with the stress corrected for the finite cutoff."}, "values": {"volume_Å3_per_atom": 12.75, "density_g_per_cm3": 7.47, "formation_energy_eV_per_atom": -0.483, "band_gap_eV": 0.0, "magnetic_order": "none"}, "structure": {"cell": {"a": 6.739}, "sites": [["Li", "8c", 0.4446, 0.4446, 0.4446], ["Pd", "12d", 0.125, 0.6941, 0.5559], ["B", "4a", 0.125, 0.125, 0.125]], "relaxed_in": "SCAN", "starting_structure": "a measured one from the Crystallography Open Database", "before_relaxation": {"space_group": "P4_332", "cell": {"a": 6.753}, "sites": [["Li", "8c", 0.4428, 0.4428, 0.4428], ["Pd", "12d", 0.125, 0.6958, 0.5542], ["B", "4a", 0.125, 0.125, 0.125]]}}, "measured": ["Measured at an unlisted temperature: a = 6.753 Å (Eibenstein and Jung, Journal of Solid State Chemistry, 1997; COD 1511224). The relaxed volume is 0.6% smaller. In the measured cell, the relaxed fractional coordinates put every atom within 0.03 Å of its measured place."], "notes_on_the_results": {"notes": ["Relaxed Li₂Pd₃B: space group P4_332, 24 atoms in the primitive cell, 12.75 Å³ per atom, 7.47 g/cm³", "Neighbours: Li has 3 Li at 2.56 Å and 9 Pd (3 at 2.72, 3 at 2.82 and 3 at 2.83 Å). Pd has 2 B at 2.13 Å (151° apart), 6 Li (2 at 2.72, 2 at 2.82 and 2 at 2.83 Å) and 6 Pd (4 at 2.77 and 2 at 2.99 Å). B has 6 Pd at 2.13 Å.", "Formation energy: −0.483 eV per atom, from bcc Li (space group Im-3m), fcc Pd (space group Fm-3m, ferromagnetic in SCAN, unlike the real metal) and α-rhombohedral B (space group R-3m).", "Magnetism: no moments. No lower state came from starting with parallel spins.", "Band gap (SCAN): none, so it is a metal. The density of states at the Fermi level, averaged over about 0.1 eV, is 0.39 per eV per atom."]}, "run_times": {"this_calculation": ["VASP, SCAN single point, 3 runs (24 atoms, light settings): from 5.5 min (5×5×5 k-mesh) to 17 min (3×3×3 k-mesh, spin-polarised) on 4 vCPUs (AMD EPYC), summing to 38 min.", "VASP, SCAN single point (24 atoms, 256 k-points): 7.8 min on 16 vCPUs (AMD EPYC).", "The learned potential PET-OMat, finite-difference Hessian to precondition DFT's relaxation (24 atoms): 9 s on 4 vCPUs (AMD EPYC).", "VASP, SCAN relaxation (24 atoms, 5×5×5 k-mesh, 4 steps): 17 min on 16 vCPUs (AMD EPYC).", "VASP, SCAN single point with band energies (24 atoms, 128 k-points, bands at 36 k-points): 6.2 min on 16 vCPUs (Intel Xeon).", "Together these used 11 vCPU-hours."]}}